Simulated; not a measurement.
{"formula": "SrYb2SbBr3", "space_group": "P4/mmm", "property": "Bader charges", "method": {"name": "r²SCAN+rVV10, with Bader's analysis of the density", "program": "our DFT code", "known_error": "In our tests on over 100 crystals, our DFT code's and VASP's mean charges of an element differed by 0.01 e in the median, and by about 0.3 e at most, in perchlorates, where our DFT code's match a calculation with all the electrons."}, "notes": ["A Bader charge is not an oxidation state: in a salt it's usually smaller, and in an alloy it also counts how the atoms share the space.", "Our own script averages the atoms' charges, and gives any maximum of the density on a bond between two like atoms of a non-metal or metalloid to those atoms.", "The values leave out spin–orbit coupling.", "The remaining notes are on the crystal's structure and ground state.", "r²SCAN binds trivalent Yb too weakly, by about 0.6 eV for each Yb atom beyond its usual error, and divalent YbCl₂ by 0.4, in our tests against measurement.", "r²SCAN puts ytterbium's filled 4f states too high, so the real gap may be much wider than r²SCAN's.", "With spin–orbit coupling a gap in r²SCAN+rVV10 is usually too narrow, so it needn't be nearer the real one than the gap without."], "structure": {"cell": {"a": 6.088, "c": 6.242}, "sites": [["Sr", "1a", 0, 0, 0], ["Yb", "2e", 0, 0.5, 0.5], ["Sb", "1b", 0, 0, 0.5], ["Br", "1d", 0.5, 0.5, 0.5], ["Br", "2f", 0, 0.5, 0]], "relaxed_in": "r²SCAN+rVV10", "starting_structure": "a calculated one from the Open Quantum Materials Database"}, "values": {"mean_charges_e": {"Sr": 1.47, "Yb": 1.47, "Sb": -1.9, "Br": -0.83}, "mean_basin_volumes_Å3": {"Sr": 18.9, "Yb": 18.8, "Sb": 48.4, "Br": 41.1}}, "ground_state": {"method": "r²SCAN+rVV10", "program": "our DFT code", "energy_above_hull_meV_per_atom": 81, "magnetic_order": "none"}, "notes_on_the_results": {"notes": ["The remaining notes are on the crystal's structure and ground state.", "Spin–orbit coupling takes the ground state's density of states at the Fermi level from 0.00 to 5.14 per eV per atom."]}, "run_times": {"this_property": ["Our DFT code, r²SCAN+rVV10 single point with Bader charges (7 atoms, 180 k-points): 32 s on 4 vCPUs (Intel Xeon)."]}}